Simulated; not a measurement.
{"series": "H that takes the H off one passivated site (at H109, a dangling bond on Ge, backed by two Ge and one Si) in a stack of SiO₂ on relaxed Si₀.₂₅Ge₀.₇₅(001), by that H", "what_changes": "that H", "about": "These values are gathered from the members' own records, and the series may have further members that aren't given here. A pair of members is compared in the methods that have both. The methods disagree on it if two put it in opposite orders, each by more than any stated margin, and it's otherwise too close to tell if one is within that margin. Signs are counted likewise. A percentage is null where the mean size is within the margin. Agreement between methods doesn't show that they're right.", "quantities": [{"quantity": "the barrier from the start, in eV", "methods_and_checks": ["Plane-wave PAW DFT, with waves that fade out about a cutoff of 510 eV and end at 561, the one k-point (¼, ¼, ¼) and 0.01 eV of Gaussian smearing. A learned potential proposed each route, and r²SCAN and HSE06 each relaxed its ends and its elastic band, unless a member's note says otherwise. The other hybrids are single points on HSE06's path, and the other functionals on r²SCAN's. Each member has its own lowest route, so the partner atoms can differ, as well as what the series changes. A route has a start and an end. Each is this route's own local minimum, with the reactants or the products side by side, and their lowest form can lie well under it. A site alone was relaxed once from the clean stack's structure, with no search for lower forms. Against 10 measured activation energies of H₂'s reaction with dangling bonds and of the H's loss, with zero-point terms, HSE06 was 0.35 eV off on average (16% of their size). That missed our marks, but beat predicting no change between like cases. The others' mean misses were: HISS 0.36 eV (17%), r²SCAN 0.39 eV (18%). At the Si and Ge of a channel, its barriers counted from H₂ in the gas were on average 0.33 eV too low (21%), and its energies to free an H atom 0.48 eV too high (18%). Some of the measured barriers count from H₂ dissolved in the oxide, which could move that first error by 0.1 eV (6%) either way. Those are all in Si, SiGe, SiC or SiO₂, and no other material's, passivant's or step's energy was checked. For SiO₂ on relaxed Si₀.₂₅Ge₀.₇₅(001), the HSE06 barrier for electrons from Si₀.₂₅Ge₀.₇₅ into amorphous SiO₂, as a mean over its interfaces, is 0.81 eV (26%) under one laboratory's measurement. On SiO₂ on relaxed Si₀.₂₅Ge₀.₇₅(001): The alloy's order has two planes of pure Ge and two of half Ge in turn, which a trend with depth will follow."], "members": [{"member": "H in a bond of the channel, with the charge +1", "note": "The step is Ge–H + H in a bond of the channel → bare Ge + H₂, in a cell of charge +1.", "HSE06": 1.42, "HISS": 1.67, "r²SCAN": 1.31}, {"member": "H in a bond of the channel, with the charge −1", "note": "The step is Ge–H + H in a bond of the channel → bare Ge + H₂, in a cell of charge −1. In HSE06 and r²SCAN H214 starts on Si15 alone, and not midway in a bond. In r²SCAN another route's end, with the products placed otherwise, lies 0.53 eV under this one's, so the barrier from there is that much higher.", "HSE06": 1.13, "HISS": 1.31, "r²SCAN": 1.02}, {"member": "a proton on an anion", "note": "The step is Ge–H + H on an anion → bare Ge + H₂, in a cell of charge +1.", "HSE06": 0.65, "HISS": 0.78, "r²SCAN": 0.51}], "agreement": {"margin": 0.05, "all methods": {"on_each_member's_sign": {"agree": 3, "disagree": 0}, "on_each_pair's_order": {"agree": 3, "disagree": 0}}, "HISS against HSE06": {"on_each_member's_sign": {"agree": 3, "disagree": 0}, "on_each_pair's_order": {"agree": 3, "disagree": 0}, "mean_difference": 0.187, "mean_absolute_difference_as_percent_of_the_mean_size": 17.5, "mean_absolute_difference_in_changes_between_members_as_percent_of_their_mean_size": 15.6}, "r²SCAN against HSE06": {"on_each_member's_sign": {"agree": 3, "disagree": 0}, "on_each_pair's_order": {"agree": 3, "disagree": 0}, "mean_difference": -0.12, "mean_absolute_difference_as_percent_of_the_mean_size": 11.2, "mean_absolute_difference_in_changes_between_members_as_percent_of_their_mean_size": 3.9}}}, {"quantity": "the reverse barrier, in eV", "methods_and_checks": ["Plane-wave PAW DFT, with waves that fade out about a cutoff of 510 eV and end at 561, the one k-point (¼, ¼, ¼) and 0.01 eV of Gaussian smearing. A learned potential proposed each route, and r²SCAN and HSE06 each relaxed its ends and its elastic band, unless a member's note says otherwise. The other hybrids are single points on HSE06's path, and the other functionals on r²SCAN's. Each member has its own lowest route, so the partner atoms can differ, as well as what the series changes. A route has a start and an end. Each is this route's own local minimum, with the reactants or the products side by side, and their lowest form can lie well under it. A site alone was relaxed once from the clean stack's structure, with no search for lower forms. Against 10 measured activation energies of H₂'s reaction with dangling bonds and of the H's loss, with zero-point terms, HSE06 was 0.35 eV off on average (16% of their size). That missed our marks, but beat predicting no change between like cases. The others' mean misses were: HISS 0.36 eV (17%), r²SCAN 0.39 eV (18%). At the Si and Ge of a channel, its barriers counted from H₂ in the gas were on average 0.33 eV too low (21%), and its energies to free an H atom 0.48 eV too high (18%). Some of the measured barriers count from H₂ dissolved in the oxide, which could move that first error by 0.1 eV (6%) either way. Those are all in Si, SiGe, SiC or SiO₂, and no other material's, passivant's or step's energy was checked. For SiO₂ on relaxed Si₀.₂₅Ge₀.₇₅(001), the HSE06 barrier for electrons from Si₀.₂₅Ge₀.₇₅ into amorphous SiO₂, as a mean over its interfaces, is 0.81 eV (26%) under one laboratory's measurement. On SiO₂ on relaxed Si₀.₂₅Ge₀.₇₅(001): The alloy's order has two planes of pure Ge and two of half Ge in turn, which a trend with depth will follow."], "members": [{"member": "H in a bond of the channel, with the charge +1", "note": "The step is Ge–H + H in a bond of the channel → bare Ge + H₂, in a cell of charge +1.", "HSE06": 0.73, "HISS": 0.87, "r²SCAN": 0.57}, {"member": "H in a bond of the channel, with the charge −1", "note": "The step is Ge–H + H in a bond of the channel → bare Ge + H₂, in a cell of charge −1. In HSE06 and r²SCAN H214 starts on Si15 alone, and not midway in a bond. In r²SCAN another route's end, with the products placed otherwise, lies 0.53 eV under this one's, so the barrier from there is that much higher.", "HSE06": 0.38, "HISS": 0.45, "r²SCAN": 0.28}, {"member": "a proton on an anion", "note": "The step is Ge–H + H on an anion → bare Ge + H₂, in a cell of charge +1.", "HSE06": 0.38, "HISS": 0.48, "r²SCAN": 0.33}], "agreement": {"margin": 0.05, "all methods": {"on_each_member's_sign": {"agree": 3, "disagree": 0}, "on_each_pair's_order": {"agree": 2, "disagree": 0, "too_close_to_tell": 1}}, "HISS against HSE06": {"on_each_member's_sign": {"agree": 3, "disagree": 0}, "on_each_pair's_order": {"agree": 2, "disagree": 0, "too_close_to_tell": 1}, "mean_difference": 0.103, "mean_absolute_difference_as_percent_of_the_mean_size": 20.8, "mean_absolute_difference_in_changes_between_members_as_percent_of_their_mean_size": 20.0}, "r²SCAN against HSE06": {"on_each_member's_sign": {"agree": 3, "disagree": 0}, "on_each_pair's_order": {"agree": 2, "disagree": 0, "too_close_to_tell": 1}, "mean_difference": -0.103, "mean_absolute_difference_as_percent_of_the_mean_size": 20.8, "mean_absolute_difference_in_changes_between_members_as_percent_of_their_mean_size": 31.4}}}, {"quantity": "the reaction energy, in eV", "methods_and_checks": ["Plane-wave PAW DFT, with waves that fade out about a cutoff of 510 eV and end at 561, the one k-point (¼, ¼, ¼) and 0.01 eV of Gaussian smearing. A learned potential proposed each route, and r²SCAN and HSE06 each relaxed its ends and its elastic band, unless a member's note says otherwise. The other hybrids are single points on HSE06's path, and the other functionals on r²SCAN's. Each member has its own lowest route, so the partner atoms can differ, as well as what the series changes. A route has a start and an end. Each is this route's own local minimum, with the reactants or the products side by side, and their lowest form can lie well under it. A site alone was relaxed once from the clean stack's structure, with no search for lower forms. Against 10 measured activation energies of H₂'s reaction with dangling bonds and of the H's loss, with zero-point terms, HSE06 was 0.35 eV off on average (16% of their size). That missed our marks, but beat predicting no change between like cases. The others' mean misses were: HISS 0.36 eV (17%), r²SCAN 0.39 eV (18%). At the Si and Ge of a channel, its barriers counted from H₂ in the gas were on average 0.33 eV too low (21%), and its energies to free an H atom 0.48 eV too high (18%). Some of the measured barriers count from H₂ dissolved in the oxide, which could move that first error by 0.1 eV (6%) either way. Those are all in Si, SiGe, SiC or SiO₂, and no other material's, passivant's or step's energy was checked. For SiO₂ on relaxed Si₀.₂₅Ge₀.₇₅(001), the HSE06 barrier for electrons from Si₀.₂₅Ge₀.₇₅ into amorphous SiO₂, as a mean over its interfaces, is 0.81 eV (26%) under one laboratory's measurement. On SiO₂ on relaxed Si₀.₂₅Ge₀.₇₅(001): The alloy's order has two planes of pure Ge and two of half Ge in turn, which a trend with depth will follow."], "members": [{"member": "H in a bond of the channel, with the charge +1", "note": "The step is Ge–H + H in a bond of the channel → bare Ge + H₂, in a cell of charge +1.", "HSE06": 0.69, "HISS": 0.79, "r²SCAN": 0.74}, {"member": "H in a bond of the channel, with the charge −1", "note": "The step is Ge–H + H in a bond of the channel → bare Ge + H₂, in a cell of charge −1. In HSE06 and r²SCAN H214 starts on Si15 alone, and not midway in a bond. In r²SCAN another route's end, with the products placed otherwise, lies 0.53 eV under this one's, so the barrier from there is that much higher.", "HSE06": 0.75, "HISS": 0.86, "r²SCAN": 0.74}, {"member": "a proton on an anion", "note": "The step is Ge–H + H on an anion → bare Ge + H₂, in a cell of charge +1.", "HSE06": 0.27, "HISS": 0.3, "r²SCAN": 0.18}], "agreement": {"margin": 0.05, "all methods": {"on_each_member's_sign": {"agree": 3, "disagree": 0}, "on_each_pair's_order": {"agree": 2, "disagree": 0, "too_close_to_tell": 1}}, "HISS against HSE06": {"on_each_member's_sign": {"agree": 3, "disagree": 0}, "on_each_pair's_order": {"agree": 3, "disagree": 0}, "mean_difference": 0.08, "mean_absolute_difference_as_percent_of_the_mean_size": 14.0, "mean_absolute_difference_in_changes_between_members_as_percent_of_their_mean_size": 16.7}, "r²SCAN against HSE06": {"on_each_member's_sign": {"agree": 3, "disagree": 0}, "on_each_pair's_order": {"agree": 2, "disagree": 0, "too_close_to_tell": 1}, "mean_difference": -0.0167, "mean_absolute_difference_as_percent_of_the_mean_size": 8.8, "mean_absolute_difference_in_changes_between_members_as_percent_of_their_mean_size": 29.2}}}]}